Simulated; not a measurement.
{"formula": "Ti3TaPd", "space_group": "C2/m", "property": "relaxed structure and formation energy", "method": {"name": "r²SCAN", "program": "dft", "known_error": "On alloys and other crystals with few anions or none in our tests, it missed measured formation enthalpies by 0.05 eV per atom and volumes by 1.5% on average. Its competing phases and elements may have used any of our builds. Put on one zero, their energies agreed within 0.13 meV per atom in nine of ten, but about one magnetic run in fifty ended in another state."}, "notes": ["A learned potential took the relaxation's first steps, and DFT finished it. No distortion of lower symmetry was looked for, except any that an order of spins or orbitals brings, so the crystal may be unstable against one.", "The values with spin–orbit coupling rest on a further run, with no atom moved and the spins started along c. All the others leave it out.", "The hull is built from a list of measured and predicted phases of these elements, in the same method. Most of those were relaxed by a learned potential and then loosely by DFT, which in a few left the potential's cell as it was.", "In our tests the cohesive energies of 22 transition metals missed by 0.4 eV per atom on average, and a compound carries its elements' errors in proportion.", "The states at the Fermi level are averaged over about 0.1 eV.", "A label such as Ti1 counts that element's sites, in the structure's order.", "The formation energy is relative to ω-Ti (lower in r²SCAN than its usual form), bcc Ta and fcc Pd (ferromagnetic in r²SCAN, unlike the real metal; the moments lower that metal by about 10 meV per Pd atom).", "Our list of phases has no other structure of this formula, so none was compared."], "caution": "Some of these results are doubtful; see the notes after them.", "values": {"formation_energy_eV_per_atom": -0.202, "energy_above_hull_meV_per_atom": 74, "cohesive_energy_eV_per_atom": 5.42, "band_gap_eV": 0.0, "states_at_fermi_level_per_eV_per_atom": 0.81, "unenhanced_sommerfeld_coefficient_mJ_per_K2_per_mol_of_atoms": 1.9, "density_g_per_cm3": 8.64, "volume_Å3_per_atom": 16.57, "magnetic_order": "antiferromagnetic", "kind_of_order_is_decided_in_this_method": true, "net_moment_μB_per_formula_unit": 0.0, "formation_energy_with_spin_orbit_eV_per_atom": -0.204, "band_gap_with_spin_orbit_eV": 0.0, "states_at_fermi_level_with_spin_orbit_per_eV_per_atom": 0.81, "dimensions_of_bonding": 3, "is_polar": false, "nearest_neighbours_Å": {"Ti–Pd": 2.75, "Ti–Ti": 2.75, "Ta–Ta": 2.78}, "neighbours": {"Ti1": "4 Pd at 2.75 Å, 9 Ti at 2.75 to 3.29 Å and 1 Ta at 3.10 Å", "Ti2": "3 Pd (2 at 2.76 and 1 at 3.21 Å), 7 Ti at 2.79 to 3.29 Å and 4 Ta (2 at 2.84, 1 at 3.20 and 1 at 3.26 Å)", "Ti3": "9 Ti at 2.75 to 3.29 Å, 3 Ta (2 at 2.84 and 1 at 3.19 Å) and 2 Pd at 3.20 and 3.26 Å", "Ta": "4 Ta (2 at 2.78 and 2 at 3.29 Å), 2 Pd at 2.80 Å and 8 Ti at 2.84 to 3.26 Å", "Pd": "9 Ti (6 at 2.75 to 2.76 and 3 at 3.20 to 3.26 Å), 2 Ta at 2.80 Å and 1 Pd at 3.04 Å"}, "lowest_mixture_of_other_formulas": [{"formula": "Ti3Pd", "space_group": "Pm-3n", "share_of_atoms": 0.8, "formation_energy_eV_per_atom": -0.342, "structure_is_from": "the Materials Project"}, {"formula": "Ta", "space_group": "P-42_1m", "share_of_atoms": 0.2, "formation_energy_eV_per_atom": -0.01, "lies_below_the_elements_reference": true, "structure_is_from": "the Materials Project"}], "energy_above_that_mixture_meV_per_atom": 74}, "structure": {"cell": {"a": 15.937, "b": 3.289, "c": 6.463, "beta": 101.96}, "sites": [["Ti", "4i", 0.001, 0, 0.2474], ["Ti", "4i", 0.1965, 0, 0.8538], ["Ti", "4i", 0.4046, 0, 0.4481], ["Ta", "4i", 0.1999, 0, 0.3504], ["Pd", "4i", 0.4024, 0, 0.9513]], "relaxed_in": "r²SCAN", "before_relaxation": {"source": "a calculated one from the Alexandria database", "space_group": "C2/m", "cell": {"a": 15.905, "b": 3.304, "c": 6.489, "beta": 101.64}, "sites": [["Ti", "4i", 0.0003, 0, 0.2468], ["Ti", "4i", 0.1969, 0, 0.8504], ["Ti", "4i", 0.406, 0, 0.452], ["Ta", "4i", 0.2004, 0, 0.3512], ["Pd", "4i", 0.4019, 0, 0.9525]]}}, "notes_on_the_results": {"notes": ["DFT often gives a metal weak moments that the real one lacks, so this one's may not be real."]}, "run_times": {"relaxation_and_ground_state": ["The learned potential PET-MAD, first guess at the structure, which DFT may not use (10 atoms): 17 s on 4 vCPUs (AMD EPYC).", "r²SCAN single point, 2 runs (10 atoms): 17 s (288 k-points, light settings) and 18 s (60 k-points, spin-polarised) on 4 vCPUs (AMD EPYC).", "r²SCAN single point, 29 runs (spin-polarised): from 10 s (10 atoms, 288 k-points, light settings) to 65 s (20 atoms, 144 k-points, light settings) on 16 vCPUs (AMD EPYC), summing to 16 min.", "r²SCAN relaxation, 2 runs (spin-polarised): 42 s (10 atoms, 240 k-points, 7 steps) and 51 s (20 atoms, 144 k-points, 6 steps) on 16 vCPUs (AMD EPYC).", "r²SCAN single point, 2 runs (20 atoms, 144 k-points, spin-polarised, light settings): 3.7 to 4.1 min each on 16 vCPUs (AMD EPYC).", "r²SCAN single point with band energies (20 atoms, 300 k-points, bands at 232 k-points, spin-polarised): 2.0 min on 16 vCPUs (AMD EPYC).", "r²SCAN single point with density of states (20 atoms, 81 k-points, 648-point k-mesh for the density of states, spin-polarised): 46 s on 16 vCPUs (AMD EPYC).", "r²SCAN+SOC single point with density of states (20 atoms, 81 k-points, 648-point k-mesh for the density of states): 3.2 min on 16 vCPUs (AMD EPYC).", "Together these used 8.4 vCPU-hours."]}}